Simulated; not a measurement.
{"formula": "Gd5Mo2O12", "space_group": "P1", "property": "band gap and magnetic moments under pressure", "method": {"name": "r²SCAN+U (U = 2.7 eV on Mo), from cells of slightly less and more volume with the shape and atoms relaxed, at 0 K", "program": "dft", "known_error": "In our tests of r²SCAN on nine mostly stiff crystals without moments, the gap's dE/d ln V was on average 1.0 eV from the measured one and its dE/dP 7 meV per GPa, though a soft crystal's error per GPa can be many times that, and those tests say nothing of a magnet's slopes."}, "notes": ["The remaining notes are on the crystal's structure and ground state.", "The gap in r²SCAN+U may be too narrow, but a U on Mo or W can also open a gap in a crystal that is really a metal.", "r²SCAN+U can choose the wrong magnetic order, or give one to a crystal that really has none.", "With a U, an order of the d orbitals can distort a crystal far more than it really does."], "caution": "Some of these results are doubtful; see the notes after them.", "structure": {"cell": {"a": 5.845, "b": 6.864, "c": 7.565, "alpha": 106.05, "beta": 90.11, "gamma": 115.11}, "sites": [["Gd", "1a", 0, 0, 0], ["Gd", "1a", 0.0005, 0.9864, 0.4656], ["Gd", "1a", 0.3074, 0.6113, 0.1365], ["Gd", "1a", 0.6128, 0.2226, 0.2793], ["Gd", "1a", 0.6225, 0.2349, 0.8144], ["Mo", "1a", 0.0944, 0.6101, 0.6397], ["Mo", "1a", 0.5468, 0.6109, 0.6338], ["O", "1a", 0.2115, 0.9195, 0.2139], ["O", "1a", 0.214, 0.9248, 0.7174], ["O", "1a", 0.3116, 0.6107, 0.8372], ["O", "1a", 0.3201, 0.6096, 0.4409], ["O", "1a", 0.4036, 0.2975, 0.06], ["O", "1a", 0.4081, 0.2777, 0.5603], ["O", "1a", 0.7171, 0.9235, 0.2169], ["O", "1a", 0.7402, 0.9443, 0.7242], ["O", "1a", 0.8172, 0.6109, 0.8151], ["O", "1a", 0.8228, 0.6109, 0.4552], ["O", "1a", 0.8991, 0.2955, 0.5571], ["O", "1a", 0.9042, 0.3044, 0.0663]], "relaxed_in": "r²SCAN+U (U = 2.7 eV on Mo)", "starting_structure": "a guess, made by putting other elements into another crystal's structure, and relaxing or resizing it with learned potentials"}, "values": {"gap_slope_with_pressure_meV_per_GPa": null, "gap_slope_with_log_volume_eV": null, "least_direct_gap_slope_with_log_volume_eV": 3.23, "log_moment_slope_with_log_volume": 0.33, "hydrostatic_bulk_modulus_GPa": 150}, "ground_state": {"method": "r²SCAN+U", "program": "dft", "energy_above_hull_meV_per_atom": 0, "band_gap_eV": 1.43, "magnetic_order": "ferrimagnetic", "kind_of_order_is_decided_in_this_method": false}, "notes_on_the_results": {"notes": ["With 2% less and more volume (steps of 0.02 in ln V), and the shape and atoms relaxed, in the same magnetic order, the pressure changes by +3.16 and −2.85 GPa, which is a bulk modulus of 150 GPa. Each 1% of volume changes a by 0.49%, b by 0.31% and c by 0.22%, and the angles too.", "The r²SCAN+U gap changes by −64 meV when squeezed and by +9 meV when stretched. Those make no single slope. The squeezed side alone gives a dE/d ln V of 3.18 eV and the stretched side 0.43, and neither counts as a result.", "The least direct gap changes by −66 meV when squeezed and by +63 meV when stretched, so its dE/d ln V is 3.23 eV and its dE/dP is −21.4 meV per GPa.", "The integral of the spin density's size, which is 1.97 μB per atom, changes by −0.70% when squeezed and by +0.64% when stretched, so d ln m/d ln V is 0.33. The net moment doesn't change.", "The remaining notes are on the crystal's structure and ground state.", "The crystal's structure is within 0.1 Å of space group C2.", "The crystal's relaxation began in space group C2/m with 19 atoms in the primitive cell, and didn't keep that symmetry.", "The magnetic order is undecided, since the lowest states are too close to rank with confidence.", "Against the structure on which the magnetic orders were first compared, the lowest one's relaxation strains the crystal by up to 3.3% and shifts atoms by up to 0.13 Å.", "A U works against bonds between atoms of Mo or W, and favours moments in their place: in our tests with r²SCAN, it removed the pairs of MoO₂'s measured structure, and took the real La₂Mo₂O₇ from 9 to 67 meV per atom above the hull. Here such atoms have moments and lie near enough to bond, so those moments, the structure and any gap may be false."]}, "run_times": {"this_property": ["r²SCAN+U relaxation in a fixed cell, 11 runs (19 atoms, 160 k-points, spin-polarised): from 3.2 min (4 steps) to 7.8 min (8 steps) on 16 vCPUs (AMD EPYC), summing to 61 min.", "r²SCAN+U single point with band energies, 3 runs (19 atoms, 160 k-points, spin-polarised): from 69 s (bands at 71 k-points) to 86 s (bands at 69 k-points) on 16 vCPUs (AMD EPYC), summing to 3.9 min.", "Together these used 17 vCPU-hours."]}}